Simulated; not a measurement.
{"formula": "Na2CrVSe4", "space_group": "P2/m", "property": "relaxed structure and formation energy", "method": {"name": "r²SCAN", "program": "dft", "known_error": "On compounds other than oxides and halides in our tests, it missed measured formation enthalpies by 0.06 eV per atom and volumes by 1.6% on average. Its competing phases and elements may have used any of our builds. Put on one zero, their energies agreed within 0.13 meV per atom in nine of ten, but about one magnetic run in fifty ended in another state."}, "notes": ["A learned potential took the relaxation's first steps, and DFT finished it. No distortion of lower symmetry was looked for, except any that an order of spins or orbitals brings, so the crystal may be unstable against one.", "The hull is built from a list of measured and predicted phases of these elements, in the same method. Most of those were relaxed by a learned potential and then loosely by DFT, which in a few left the potential's cell as it was.", "In our tests the cohesive energies of 22 transition metals missed by 0.4 eV per atom on average, and a compound carries its elements' errors in proportion.", "A label such as Na1 counts that element's sites, in the structure's order.", "The formation energy is relative to bcc Na, antiferromagnetic bcc Cr, bcc V and trigonal Se.", "Our list of phases has no other structure of this formula, so none was compared.", "r²SCAN can choose the wrong magnetic order, or give one to a crystal that really has none."], "caution": "Some of these results are doubtful; see the notes after them.", "values": {"formation_energy_eV_per_atom": -1.127, "energy_above_hull_meV_per_atom": 1, "cohesive_energy_eV_per_atom": 3.68, "band_gap_eV": 0.12, "gap_is_direct": false, "least_direct_gap_eV": 0.21, "density_g_per_cm3": 4.63, "volume_Å3_per_atom": 20.85, "magnetic_order": "ferromagnetic", "kind_of_order_is_decided_in_this_method": false, "net_moment_μB_per_formula_unit": 5.0, "dimensions_of_bonding": 3, "is_polar": false, "nearest_neighbours_Å": {"Cr–Se": 2.57, "V–Se": 2.59, "Na–Se": 2.94}, "neighbours": {"Na1": "6 Se (4 at 2.94 and 2 at 2.95 Å) [NaSe₆ octahedron, angles 79 to 101°]", "Na2": "6 Se (4 at 2.96 and 2 at 2.97 Å) [NaSe₆ octahedron, angles 78 to 102°]", "Cr": "6 Se (4 at 2.57 and 2 at 2.58 Å) [CrSe₆ octahedron, angles 87 to 93°]", "V": "6 Se (4 at 2.59 and 2 at 2.61 Å) [VSe₆ octahedron, angles 86 to 94°]", "Se1": "2 Cr at 2.57 Å, 1 V at 2.61 Å and 3 Na (1 at 2.95 and 2 at 2.96 Å)", "Se2": "1 Cr at 2.58 Å, 2 V at 2.59 Å and 3 Na (2 at 2.94 and 1 at 2.97 Å)"}, "shortest_distances_of_other_pairs_Å": {"Na–Na": 3.74, "Cr–Cr": 3.74, "V–V": 3.74, "Cr–V": 3.77}, "lowest_mixture_of_other_formulas": [{"formula": "NaCrSe2", "space_group": "R-3m", "share_of_atoms": 0.5, "formation_energy_eV_per_atom": -1.105, "structure_is_from": "the Materials Project"}, {"formula": "NaVSe2", "space_group": "C2/m", "share_of_atoms": 0.5, "formation_energy_eV_per_atom": -1.151, "structure_is_by_analogy": true}], "energy_above_that_mixture_meV_per_atom": 1}, "structure": {"cell": {"a": 6.544, "b": 3.739, "c": 7.155, "beta": 107.68}, "sites": [["Na", "1a", 0, 0, 0], ["Na", "1e", 0.5, 0.5, 0], ["Cr", "1f", 0, 0.5, 0.5], ["V", "1g", 0.5, 0, 0.5], ["Se", "2m", 0.2316, 0, 0.7048], ["Se", "2n", 0.2622, 0.5, 0.294]], "relaxed_in": "r²SCAN", "before_relaxation": {"source": "a calculated one from the Alexandria database", "space_group": "P2/m", "cell": {"a": 6.58, "b": 3.765, "c": 7.181, "beta": 107.61}, "sites": [["Na", "1a", 0, 0, 0], ["Na", "1e", 0.5, 0.5, 0], ["Cr", "1f", 0, 0.5, 0.5], ["V", "1g", 0.5, 0, 0.5], ["Se", "2m", 0.2318, 0, 0.7011], ["Se", "2n", 0.264, 0.5, 0.2972]]}}, "notes_on_the_results": {"notes": ["Through its 6 Se, Na1 shares edges with 6 Na, 4 Cr and 2 V, and corners with 6 V. Through its 6 Se, Na2 shares edges with 6 Na, 2 Cr and 4 V, and corners with 6 Cr. Through its 6 Se, Cr shares edges with 6 Na, 2 Cr and 4 V, and corners with 6 Na. Through its 6 Se, V shares edges with 6 Na, 4 Cr and 2 V, and corners with 6 Na.", "The relaxed crystal is itself among the listed phases, one from Alexandria.", "The magnetic order is undecided, since the lowest states are too close to rank with confidence.", "The gap depends on the order: in r²SCAN and on the same k-points, another state, with opposed spins and no net moment, has a gap that is 0.08 eV wider.", "The band gap is indirect, from a point near k = (0.21, 0.13, 0.35) to Γ. Both edges of the gap belong to the majority spin. The least direct gap within one spin lies at Γ. Here k is in the reciprocal axes of the conventional cell.", "Calculated moments can open a gap as narrow as this crystal's in one that is really a metal, as r²SCAN's do in TaSe₂, though a real gap may also be wider."]}, "run_times": {"relaxation_and_ground_state": ["The learned potential PET-OMat, first guess at the structure, which DFT may not use (8 atoms): 6 s on 4 vCPUs (AMD EPYC).", "r²SCAN single point, 10 runs (8 atoms): from 6 s (120 k-points, light settings) to 28 s (120 k-points, spin-polarised, light settings) on 4 vCPUs (Intel Xeon), summing to 3.2 min.", "r²SCAN single point, 14 runs (spin-polarised): from 6 s (16 atoms, 70 k-points, light settings) to 68 s (32 atoms, 32 k-points, light settings) on 16 vCPUs, summing to 5.1 min.", "r²SCAN relaxation (8 atoms, 240 k-points, spin-polarised, 6 steps): 29 s on 16 vCPUs (AMD EPYC).", "r²SCAN single point with band energies, 3 runs (8 atoms, 240 k-points, spin-polarised): from 8 s (bands at 15 k-points) to 23 s (bands at 39 k-points) on 16 vCPUs, summing to 42 s.", "Together these used 1.9 vCPU-hours."]}}